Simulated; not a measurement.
{"formula": "NpIBrF", "space_group": "R3m", "property": "effective masses", "method": {"name": "r²SCAN+rVV10 without spin–orbit coupling or phonons, as the bare bands' conductivity masses, averaged over each edge's carriers at 300 K", "program": "The DFT code and BoltzTraP2 26.3.1"}, "notes": ["A carrier's mass is the harmonic mean over directions.", "The distance to the next band is the least at one k-point, among the states within 0.1 eV of the edge.", "A density-of-states mass is that of one band with both spins which would hold as many carriers.", "The moments are held in their order, which a real crystal may have lost at 300 K. Another order, even of nearly the same energy, can halve or double a heavy mass.", "Values are capped at 50 mₑ. A heavier mass is only rough, and the interpolation's noise can make it far too light.", "In reality an actinide's 5f bands are much changed by spin–orbit coupling and by correlation, which are left out, so the figures for any edge that is made of them are only a rough guide.", "Coordinates of k are in the reciprocal axes of the conventional cell.", "The remaining notes are on the crystal's structure and ground state.", "A partly filled 5f shell has several states in r²SCAN, and a calculation can end in one that is up to 0.1 eV per atom above the lowest, with another gap and another ranking of the magnetic orders.", "The ground state's moments on neptunium are the spins alone, without the orbital moments that spin–orbit coupling brings. The real moments on neptunium, and their order, may be quite different, or they may vanish.", "r²SCAN puts the filled 5f levels of neptunium too high and the empty ones too low, so the real gap may be much wider than r²SCAN's, as it was by 1.5 to 2 eV in our tests of three dioxides.", "With spin–orbit coupling a gap in r²SCAN+rVV10 is usually too narrow, so it needn't be nearer the real one than the gap without.", "r²SCAN+rVV10 can choose the wrong magnetic order, or give one to a crystal that really has none."], "caution": "Some of these results are doubtful; see the notes after them.", "structure": {"cell": {"a": 4.187, "c": 22.161}, "sites": [["Np", "3a", 0, 0, 0], ["I", "3a", 0, 0, 0.4335], ["Br", "3a", 0, 0, 0.2473], ["F", "3a", 0, 0, 0.6672]], "relaxed_in": "r²SCAN+rVV10", "starting_structure": "a calculated one from the Alexandria database"}, "values": {"electron_mass_mₑ": 47, "electron_masses_by_direction_mₑ": {"in the ab plane": 35, "along c": "over 50"}, "electron_density_of_states_mass_mₑ": 20, "effective_density_of_conduction_states_at_300_K_per_cm3": 2.3e+21, "conduction_bottom_at": "near k = (0.07, 0.07, 0)", "distance_to_the_next_conduction_band_of_its_spin_eV": 0.08, "distance_to_the_conduction_bottom_of_the_other_spin_eV": 0.72, "hole_mass_mₑ": 36, "hole_masses_by_direction_mₑ": {"in the ab plane": 34, "along c": 39}, "hole_density_of_states_mass_mₑ": 20, "effective_density_of_valence_states_at_300_K_per_cm3": 2.2e+21, "valence_top_at": "Γ", "distance_to_the_next_valence_band_of_its_spin_eV": 0.0, "distance_to_the_valence_top_of_the_other_spin_eV": 1.0}, "ground_state": {"method": "r²SCAN+rVV10", "program": "dft", "energy_above_hull_meV_per_atom": 0, "magnetic_order": "ferromagnetic", "kind_of_order_is_decided_in_this_method": false}, "notes_on_the_results": {"notes": ["Electrons, whose edge lies at a point near k = (0.07, 0.07, 0): 34.8 mₑ in the ab plane and 150 along c, with a harmonic mean of 46.7. Their density-of-states mass, that of one band with both spins which would hold as many carriers as all their valleys do, is 20.3 mₑ. At the edge's own wavevector, the next band of its spin lies 0.14 eV higher. Among the states within 0.1 eV of the edge, that vertical distance falls to about 0.08 eV. The other spin's edge lies about 0.72 eV higher.", "HSE06 puts the conduction bottom at zone-boundary point k = (0, 0, 1.5), so the electrons' masses may differ from these.", "The gap of these bands, 1.87 eV, is well under HSE06's, 3.24, so their edges may be other states than the real ones, or have other shapes.", "The remaining notes are on the crystal's structure and ground state.", "The magnetic order is undecided, since the lowest states are too close to rank with confidence."], "on_the_method": {"known_error": "We have no test on magnets or on bands as narrow as its electrons' and holes', whose masses depend strongly on the functional, and whose real carriers often hop as small polarons."}}, "run_times": {"this_property": ["r²SCAN+rVV10 single point with band energies, 4 runs (4 atoms, 392 k-points, spin-polarised): from 73 s (bands at 1 k-point) to 2.0 min (bands at 58 k-points) on 4 vCPUs (Intel Xeon), summing to 5.8 min.", "r²SCAN+rVV10 single point with band energies, 2 runs (4 atoms, 392 k-points, bands at 320 k-points, spin-polarised): 33 to 40 s each on 16 vCPUs (Intel Xeon).", "BoltzTraP2, band interpolation and Boltzmann transport (4 atoms, 7 bands, 130 irreducible k-points): 9 s on 4 vCPUs (Intel Xeon).", "Together these used 43 vCPU-minutes."]}}